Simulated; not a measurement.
{"formula": "SbF5", "space_group": "I4/m", "property": "band gap under pressure", "method": {"name": "r²SCAN+rVV10, from cells of slightly less and more volume with the shape and atoms relaxed, at 0 K", "program": "our DFT code", "known_error": "In our tests of r²SCAN on nine mostly stiff crystals without moments, the gap's dE/d ln V was on average 1.0 eV from the measured one and its dE/dP 7 meV per GPa, though a soft crystal's error per GPa can be many times that."}, "notes": ["Its molecules, chains or layers are only weakly bound to one another, so the modulus, and any slope per GPa, is rough.", "The slopes leave out spin–orbit coupling, which can change them.", "The remaining notes are on the crystal's structure and ground state.", "The gap of a halide in r²SCAN+rVV10 is typically 25 to 35% too narrow, by our tests."], "caution": "Some of these results are doubtful; see the notes after them.", "values": {"gap_slope_with_pressure_meV_per_GPa": -15.1, "gap_slope_with_log_volume_eV": 0.31, "least_direct_gap_slope_with_log_volume_eV": 0.11, "hydrostatic_bulk_modulus_GPa": 20.7}, "structure": {"cell": {"a": 6.253, "c": 4.047}, "sites": [["Sb", "2a", 0, 0, 0], ["F", "2b", 0, 0, 0.5], ["F", "8h", 0.0922, 0.2821, 0]], "relaxed_in": "r²SCAN+rVV10", "starting_structure": "a calculated one from the Alexandria database"}, "ground_state": {"method": "r²SCAN+rVV10", "program": "our DFT code", "energy_above_hull_meV_per_atom": 0, "band_gap_eV": 4.75, "band_gap_with_spin_orbit_eV": 4.75, "magnetic_order": "none"}, "notes_on_the_results": {"notes": ["With 2% less and more volume (steps of 0.02 in ln V), and the shape and atoms relaxed, the pressure changes by +0.45 and −0.38 GPa, which is a bulk modulus of 20.7 GPa. Each 1% of volume changes a by 0.47% and c by 0.05%.", "The r²SCAN+rVV10 gap changes by −6 meV when squeezed and by +7 meV when stretched, so dE/d ln V is 0.31 eV and dE/dP is −15.1 meV per GPa.", "The least direct gap changes by −4 meV when squeezed and by 0 meV when stretched, so its dE/d ln V is 0.11 eV and its dE/dP is −5.2 meV per GPa. The two sides differ, so that slope is rough.", "A slope of under 1 eV in the volume is within the method's error, so even its sign is unsure.", "The remaining notes are on the crystal's structure and ground state.", "Only estimates put some other structures of this formula higher, so one may still be lower. They rest on stored DFT results in VASP's r²SCAN+rVV10, shifted by a fit to the scale of our DFT code's r²SCAN+rVV10. Only the shift depends on structures that a learned potential relaxed."]}, "run_times": {"this_property": ["Our DFT code, r²SCAN+rVV10 relaxation in a fixed cell, 5 runs (6 atoms, 500 k-points): from 5 s (4 steps) to 7 s (2 steps) on 16 vCPUs, summing to 30 s.", "Our DFT code, r²SCAN+rVV10 single point with band energies, 3 runs (6 atoms, 108 k-points, bands at 45 k-points): 8 to 9 s each on 4 vCPUs (Intel Xeon), summing to 26 s.", "Together these used 9.7 vCPU-minutes."]}}